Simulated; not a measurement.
{"step": "Al(CH2CHCH2)* → Al* + CH2CHCH2*", "face": "IrAl(110)", "about": "Part of a network of reactions for the thermal atomic layer deposition of IrAl on itself. The slab was cut from the crystal at rev-vdW-DF2's lattice (a = 3.006 Å), and is 6.5 Å thick, with its lowest 50% of atoms held and Al and Ir outermost. In rev-vdW-DF2 it had the lowest surface energy, by only 1 to 3%, of 8 endings of 5 low-index faces that aren't polar, each in its smallest cell, at chemical potentials midway between those of the film's equilibria with its two neighbouring solids. In rev-vdW-DF2's tests of this slab with Cl, CO and an adatom, a finer k-mesh than the energies' moved an energy of adsorption by up to 0.04 eV (2.2%), a wider cell (where the site was the same) by 0.02 eV (1.0%), and more held layers by 0.08 eV (4.1%), where the percentages are of those energies' mean size.", "method": "Plane-wave PAW DFT in our DFT code. rev-vdW-DF2 made the structures and vibrations, from starts that learned potentials proposed, and r²SCAN+rVV10, optB88-vdW and RPBE are single points on those structures. optB88-vdW is close kin to rev-vdW-DF2, so their agreement shows little, and RPBE has no dispersion, so it binds large fragments too weakly. A star marks what is adsorbed. Each fragment is alone in its cell on a clean face, where a film that grows is crowded and rough. Energies are electronic, with no zero-point energy unless they say so. The slab is Al32Ir32, with its lowest 32 atoms held, in a cell of 1.02 nm² by 25 Å, with a dipole correction. Its k-mesh is 2×2 shifted for structures and 3×3 for energies, which are extrapolated from a Gaussian smearing of 0.2 eV. Each energy had a search for lower electronic states. rev-vdW-DF2's also tested for a magnet, and the other methods have spin only where it found one. Wavenumbers are with the slab held still, so by the reduced mass the stretch of a bond to one of its atoms is too low, by up to about half where that atom is much the lighter. Reactants and products are each at their lowest found, and apart, from runs that aren't among those timed here. Atoms count as bonded within 1.22 times the sum of their covalent radii plus 0.1 Å, and hollows of different stacking aren't told apart.", "search": "The learned potential PET-MAD began 32 scans, and refined the lowest, which it also tried at 24 other places. Another learned potential climbed from 32 copies of the lowest tops. DFT tried 2 of the lowest paths, and a lower one may exist. Moves between sites and conformers are taken to be faster than the step. One calculator jumped between all these structures, which is the likely cause of any warning on its trajectory's energy.", "known_errors": ["Against 15 barriers of small molecules on Ru, Rh, Ir and NiAl, derived from measurements (three are those of functionals that match molecular beams, one of them RPBE), the mean absolute error was 0.41 eV (46% of the mean size) in rev-vdW-DF2, 0.50 (55%) in r²SCAN+rVV10, 0.35 (39%) in optB88-vdW and 0.16 (18%) in RPBE. On average rev-vdW-DF2 put the 7 from the gas 0.56 eV (77%) too low, the 5 splittings on the surface 0.29 eV (31%) too low and the 3 recombinations 0.28 eV (22%) too high. In rev-vdW-DF2, 29 differences between them of over 0.2 eV (0.87 on average) were 58% off, and 86% had the right sign. So rev-vdW-DF2 missed our pass mark (0.2 eV and 25%, with differences under 50% off and 85% right in sign). RPBE met it. Trends between faces are barely tested. No measured case had a halogen, a precursor or a large ligand, or was on Mo or a silicide.", "In all 26 whole reactions that were checked against tabulated enthalpies (of metal halides, carbonyls and RuO₄), all four methods put the way from the gaseous precursor to the film too far uphill, by a mean 1.6 to 1.9 eV a molecule (47% to 57% of the mean size). Their spread doesn't show this error, and how it's shared among the steps is unknown.", "A random 162 steps were searched again on PET-MAD alone, about three times as hard and from another seed. In rev-vdW-DF2 its top was over 0.1 eV lower (about 14% of a typical barrier) in 24, and that much higher in 11. Only 10 of the lower ones were converged saddles that lead to the products, and those were at most 0.5 eV lower.", "As a test of the program alone, VASP made r²SCAN+rVV10 single points on the same structures for 1099 steps of smaller fragments without spin. Its barriers differed from our DFT code's by a mean 0.004 eV (0.6% of their mean size), and by at most 0.03."], "outcome": "The top is a saddle that was converged on DFT's forces, with a negative curvature along its mode. DFT relaxations from its two sides gave the structures before and after it. Those could stop at 0.05 eV/Å, so either may be a shelf and no true minimum.", "top_above_the_reactants_eV": {"rev-vdW-DF2": 0.68, "r²SCAN+rVV10": 0.74, "optB88-vdW": 0.72, "RPBE": 0.87, "range": "0.19 eV, 25% of their mean size (0.06 eV without RPBE)"}, "reaction_energy_eV": {"rev-vdW-DF2": -0.18, "r²SCAN+rVV10": -0.14, "optB88-vdW": -0.12, "RPBE": -0.08, "range": "0.10 eV, 77% of their mean size (0.06 eV without RPBE)", "signs": "agree"}, "rates": {"about": "By transition-state theory, at kT/h over the highest in free energy of the top and the two sides, with no tunnelling, diffusion or count of equivalent paths. Where two fragments meet, a constant is per site, and is to be multiplied by both coverages. The adsorbate's atoms vibrate harmonically on a rigid slab, with imaginary modes and those under 50 cm⁻¹ raised to that, which understates the entropy of what is loosely bound.", "°C": [200, 300, 400], "forward": {"rev-vdW-DF2_zero_point_change_to_the_top_eV": -0.04, "rev-vdW-DF2_prefactor_over_the_top_at_300_°C_per_s": "4.7e+12", "log10_rate_constant_per_s": {"rev-vdW-DF2": [5.9, 7.1, 8.0], "r²SCAN+rVV10": [5.3, 6.6, 7.5], "optB88-vdW": [5.5, 6.7, 7.7], "RPBE": [3.9, 5.4, 6.5], "range": [2.0, 1.7, 1.5], "range_without_RPBE": [0.6, 0.5, 0.5]}}, "backward": {"rev-vdW-DF2_zero_point_change_to_the_top_eV": -0.06, "rev-vdW-DF2_prefactor_over_the_top_at_300_°C_per_s": "2.6e+12", "log10_rate_constant_per_s": {"rev-vdW-DF2": [3.9, 5.4, 6.5], "r²SCAN+rVV10": [3.7, 5.2, 6.3], "optB88-vdW": [4.1, 5.5, 6.6], "RPBE": [2.9, 4.6, 5.8], "range": [1.2, 0.9, 0.8], "range_without_RPBE": [0.4, 0.3, 0.3]}}}, "in_rev-vdW-DF2": {"apart": {"Al(CH2CHCH2)*": "Al to 1 Al and 2 Ir; C to 1 Ir (×2)", "Al*": "Al to 2 Al and 2 Ir", "CH2CHCH2*": "C to 1 Ir (×3)"}, "along_the_path": {"before": {"eV_against_the_top_on_the_structures_mesh": -0.64, "parting_Al1–C2_Å": 2.05, "bonded": "Al to 1 Al and 2 Ir; C to 1 Ir (×2)"}, "top": {"eV_against_the_top_on_the_structures_mesh": 0.0, "parting_Al1–C2_Å": 2.99, "bonded": "Al to 2 Al and 2 Ir; C to 1 Al; C to 1 Ir (×2)"}, "after": {"eV_against_the_top_on_the_structures_mesh": -0.71, "parting_Al1–C2_Å": 4.16, "bonded": "Al to 2 Al and 2 Ir; C to 1 Ir (×3)"}}, "at_the_top": {"bonds_to_the_slab_Å": {"Al1–Ir(s)": [2.43, 2.43], "Al1–Al(s)": [2.79, 2.83], "C2–Al(s)": [2.11], "C5–Ir(s)": [2.23], "C7–Ir(s)": [2.21]}, "own_bonds_Å": {"C2–H3": 1.11, "C2–H4": 1.11, "C2–C5": 1.49, "C5–H6": 1.1, "C5–C7": 1.43, "C7–H8": 1.1, "C7–H9": 1.09}, "bader_charge_e": 0.43, "bader_charges_e": {"Al1": 1.17, "C2": -0.53, "H3": -0.04, "H4": 0.01, "C5": -0.1, "H6": 0.01, "C7": -0.14, "H8": 0.01, "H9": 0.03}, "work_function_eV": {"clean": 5.22, "with_it": 4.43}, "d_band_centre_of_the_bonded_atoms_when_clean_eV": -1.69, "largest_move_of_a_slab_atom_Å": 0.15, "wavenumbers_cm-1": "121i 121 145 172 220 300 311 377 435 478 507 802 881 917 949 962 997 1143 1170 1313 1368 1427 2798 2874 2978 2985 3055", "structure_Å": "Al1 0.00 0.00 1.71; C2 2.40 -1.77 1.97; H3 1.67 -1.47 2.76; H4 2.61 -2.85 2.14; C5 3.65 -0.97 1.93; H6 3.54 0.08 2.25; C7 4.95 -1.54 2.01; H8 5.04 -2.59 2.33; H9 5.76 -0.91 2.38; Al(s) -1.75 1.29 -0.11; Al(s) 1.78 -1.30 0.00; Ir(s) -0.87 -1.25 -0.18; Ir(s) 0.92 1.23 -0.17; Ir(s) 4.47 -1.22 -0.12"}}, "run_times": ["a search for a fragment's poses with the learned potential PET-MAD (73 atoms): 436 s on 16 vCPUs (AMD EPYC).", "a search for a step's saddles with the learned potential PET-MAD (73 atoms): 1,347 s on 16 vCPUs (Intel Xeon).", "rev-vdW-DF2 search for a saddle and its ends in our DFT code, with the learned potential PET-MAD choosing the steps (73 atoms): 501 s on 16 vCPUs (AMD EPYC).", "rev-vdW-DF2 relaxation of a slab in our DFT code (64 atoms): 18 s on 16 vCPUs (AMD EPYC).", "rev-vdW-DF2 single point on a slab in our DFT code, with a search for lower electronic states, 3 runs (64 to 73 atoms): 13 to 317 s each on 16 vCPUs (AMD EPYC).", "r²SCAN+rVV10 single point on a slab in our DFT code, with a search for lower electronic states, 2 runs (64 to 73 atoms): 79 to 228 s each on 16 vCPUs (AMD EPYC, Intel Xeon).", "optB88-vdW single point on a slab in our DFT code, with a search for lower electronic states, 2 runs (64 to 73 atoms): 30 to 74 s each on 16 vCPUs (AMD EPYC, Intel Xeon).", "RPBE single point on a slab in our DFT code, with a search for lower electronic states, 2 runs (64 to 73 atoms): 19 to 32 s each on 16 vCPUs (AMD EPYC).", "searches for saddles and their ends with a learned potential, and not DFT (73 atoms): 26 s on one shared H100.", "rev-vdW-DF2 force constants of an adsorbate by finite differences in our DFT code, 2 runs (73 atoms): 484 to 692 s each on 16 vCPUs (Intel Xeon)."]}